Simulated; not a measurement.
{"formula": "Rh7Pt2", "space_group": "P-31m", "property": "optical response and colour of a metal", "method": {"name": "r²SCAN", "program": "dft", "known_error": "In our tests on 21 metals, its reflectance near 633 nm missed the measured one by 4 percentage points in the median, but by 19 to 28 in copper, TiN and AuAl₂, and in an earlier test by 38 in VN."}, "notes": ["The spectrum is that of independent particles, without local fields or spin–orbit coupling. The free electrons' damping isn't calculated, but taken as 0.1 eV. The transitions between bands are smeared by 0.1 eV, and their lifetimes, which would smooth peaks and dips, are left out.", "A reflectance is a flat surface's at normal incidence, and the colour is that of its mirror reflection in daylight. They and ε are means over polarisations. The film is free-standing and has that mean ε, and the sunlight is AM1.5G. The sphere is far smaller than the wavelength, and a value for a range is a mean over photon energy. The dip is the lowest clear local minimum from 390 to 750 nm, and its place is only rough.", "The lowest plasmon is taken as the first energy at which ε₁ rises through zero with an ε₂ under 2, or under 5 if that zero is sharp. The strongest peak of energy loss can lie far higher. Over 8 eV ε₁ often grazes zero, so the plasmon can be many eV wide, and another zero could have counted. Its energy hasn't been tested against measurement."], "values": {"unscreened_plasma_energy_of_free_electrons_eV": 8.27, "least_unscreened_plasma_energy_over_polarisations_eV": 7.92, "polarisation_of_plasmon_and_onset": "none, as they are those of the mean ε", "lowest_plasmon_eV": 8.62, "interband_onset_eV": null, "reflectance_percent": {"450 nm": 77, "550 nm": 82, "633 nm": 82, "650 nm": 82}, "permittivity_at_633_nm": {"ε1": -35, "ε2": 31}, "dip_in_reflectance": {"wavelength_nm": 400, "reflectance_percent": 74}, "interband_ε2": {"0.5 eV": 132, "0.75 eV": 75, "1 eV": 61, "1.25 eV": 50, "1.5 eV": 42, "2 eV": 29, "3 eV": 15, "5 eV": 4.0}, "plasmonic_quality_−ε1/ε2_at_633_nm": 1.1, "colour_CIELAB": {"L*": 92, "a*": -1, "b*": 3, "C*": 3}, "sunlight_absorbed_by_an_opaque_piece_percent": 16, "daylight_through_a_10_nm_film_percent": 11, "width_of_hyperbolic_range_eV": 0.0, "absorption_of_a_small_sphere_in_water_um2_per_um3": {"400 to 700 nm": 6.8, "700 to 1350 nm": 1.4}, "mean_interband_ε2_from_800_to_2500_nm": 66}, "structure": {"cell": {"a": 4.693, "c": 6.64}, "sites": [["Rh", "1a", 0, 0, 0], ["Rh", "6k", 0.3314, 0, 0.3381], ["Pt", "2c", "1/3", "2/3", 0]], "relaxed_in": "r²SCAN", "starting_structure": "a calculated one from the Alexandria database"}, "ground_state": {"method": "r²SCAN", "program": "dft", "energy_above_hull_meV_per_atom": 8, "magnetic_order": "none"}, "notes_on_the_results": {"notes": ["The free electrons' plasma energy is 8.27 eV (8.4 across c and 7.9 along c). With the transitions between bands, the lowest plasmon lies at 8.62 eV, where the mean ε₁ rises through zero and ε₂, with the free electrons' part, is 1.8.", "The mean ε₂ of the transitions between bands is already over 1 at 0.3 eV, the lowest energy that is looked at, so no onset is given. A clear window, in which it stays under 1 just above the plasmon, is looked for only where the plasmon lies under 5 eV.", "The absorption of a small sphere of it in water has no strong, clear peak between 0.5 and 5 eV, but rises to 95 μm² per μm³ by 5 eV. The sphere's plasmon needs ε₁ near −3.5 and a small ε₂."]}, "run_times": {"this_property": ["r²SCAN single point with independent-particle optics (9 atoms, 567 k-points, 169 bands, k·p interpolation between the k-points): 4.6 min on 4 vCPUs (AMD EPYC)."]}}